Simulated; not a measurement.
{"formula": "Cs3Ce2ZrS6", "space_group": "C2/m", "property": "Bader charges", "method": {"name": "r²SCAN+rVV10, with Bader's analysis of the density", "program": "our DFT code", "known_error": "In our tests on over 100 crystals, our DFT code's and VASP's mean charges of an element differed by 0.01 e in the median, and by about 0.3 e at most, in perchlorates, where our DFT code's match a calculation with all the electrons."}, "notes": ["A Bader charge is not an oxidation state: in a salt it's usually smaller, and in an alloy it also counts how the atoms share the space.", "Our own script averages the atoms' charges, and gives any maximum of the density on a bond between two like atoms of a non-metal or metalloid to those atoms.", "Electrons between the atoms, as in an electride, count as an atom's unless the density has a maximum there.", "The remaining notes are on the crystal's structure and ground state.", "r²SCAN leaves the 4f electron of trivalent Ce at the Fermi level, which can make an insulator a metal. A partly filled 4f shell has several states in r²SCAN, and a calculation can end in one that is up to 0.1 eV per atom above the lowest.", "r²SCAN+rVV10 can give a metal moments that are too large, or that the real one lacks, and can choose the wrong order."], "caution": "The crystal's structure or ground state is in some doubt; see the notes after the results.", "structure": {"cell": {"a": 7.096, "b": 12.278, "c": 8.364, "beta": 106.44}, "sites": [["Cs", "2a", 0, 0, 0], ["Cs", "4g", 0, 0.3296, 0], ["Ce", "4h", 0, 0.1666, 0.5], ["Zr", "2d", 0, 0.5, 0.5], ["S", "4i", 0.2534, 0, 0.6861], ["S", "8j", 0.2163, 0.3455, 0.6845]], "relaxed_in": "r²SCAN+rVV10", "starting_structure": "a calculated one from the Alexandria database"}, "values": {"mean_charges_e": {"Cs": 0.75, "Ce": 1.83, "Zr": 2.11, "S": -1.34}, "mean_basin_volumes_Å3": {"Cs": 35.4, "Ce": 20.9, "Zr": 13.7, "S": 31.3}}, "ground_state": {"method": "r²SCAN+rVV10", "program": "our DFT code", "energy_above_hull_meV_per_atom": 59, "magnetic_order": "antiferromagnetic", "kind_of_order_is_decided_in_this_method": false}, "notes_on_the_results": {"notes": ["The remaining notes are on the crystal's structure and ground state.", "The magnetic order is undecided, since the states that were compared may fill their orbitals differently."]}, "run_times": {"this_property": ["Our DFT code, r²SCAN+rVV10 single point with Bader charges, with its SCF unconverged (24 atoms, 144 k-points, spin-polarised): 23 min on 16 vCPUs (Intel Xeon).", "Our DFT code, r²SCAN+rVV10 single point with Bader charges (24 atoms, 144 k-points, spin-polarised): 32 min on 32 vCPUs (Intel Xeon).", "Together these used 23 vCPU-hours."]}}